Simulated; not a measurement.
{"formula": "La6Ge2N", "space_group": "P2_1/c", "property": "magnetic moments under pressure", "method": {"name": "r²SCAN, from cells of slightly less and more volume with the shape and atoms relaxed, at 0 K", "program": "dft", "known_error": "In our tests of r²SCAN on three strongly magnetic metals, the net moment's fall with pressure was within 12% of the measured one in two of them, but three times too small in YFe₂, and in 29 crystals whose d ln m/d ln V was 1 or more, another meta-GGA found no magnetic order in half, and typically differed by a factor of two in the rest."}, "notes": ["The remaining notes are on the crystal's structure and ground state.", "r²SCAN can give a metal moments that are too large, or that the real one lacks, and can choose the wrong order."], "caution": "The crystal's structure or ground state is in some doubt; see the notes after the results.", "values": {"log_moment_slope_with_log_volume": 1.95, "hydrostatic_bulk_modulus_GPa": 42.2}, "structure": {"cell": {"a": 6.686, "b": 8.045, "c": 11.761, "beta": 122.1}, "sites": [["La", "4e", 0.1238, 0.0306, 0.2463], ["La", "4e", 0.1871, 0.7003, 0.0554], ["La", "4e", 0.3794, 0.157, 0.0505], ["Ge", "4e", 0.3214, 0.119, 0.7467], ["N", "2a", 0, 0, 0]], "relaxed_in": "r²SCAN", "starting_structure": "a calculated one from the Alexandria database"}, "ground_state": {"method": "r²SCAN", "program": "dft", "energy_above_hull_meV_per_atom": 27, "magnetic_order": "ferromagnetic", "kind_of_order_is_decided_in_this_method": false}, "notes_on_the_results": {"notes": ["With 2% less and more volume (steps of 0.02 in ln V), and the shape and atoms relaxed, in the same magnetic order, the pressure changes by +0.87 and −0.82 GPa, which is a bulk modulus of 42.2 GPa. Each 1% of volume changes a by 0.42%, b by 0.20% and c by 0.43%, and the angles too.", "The integral of the spin density's size, which is 0.36 μB per atom, changes by −4.37% when squeezed and by +3.43% when stretched, so d ln m/d ln V is 1.95. The net moment changes by −0.012 and −0.002 μB per formula unit.", "The remaining notes are on the crystal's structure and ground state.", "The magnetic order is undecided, since a rougher run with opposed spins, which are slight within the atomic spheres, ended near or below parallel spins and wasn't followed up."]}, "run_times": {"this_property": ["r²SCAN relaxation in a fixed cell, 7 runs (18 atoms, 180 k-points, spin-polarised): from 2.7 min (2 steps) to 9.6 min (4 steps) on 16 vCPUs, summing to 42 min."]}}